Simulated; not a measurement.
{"formula": "CaFeSn2O6", "space_group": "P4_2/nmc", "property": "lattice thermal conductivity", "of": {"temperature_K": 300}, "method": {"name": "the phonons' Boltzmann equation with three-phonon, four-phonon and isotope scattering but none by spins, and wave-like tunnelling between branches, on forces from r²SCAN+U", "program": "The DFT code, phono3py 4.13 and FourPhonon 1.3, with our own scripts for the force constants", "known_error": "In our test of r²SCAN near 300 K on 44 crystals that are bonded in three dimensions, it lay typically 13% above single crystals' measured values and 50% above polycrystals', and one in ten was off by a factor of 2. None of those was a metal or a magnet, or held hydrogen."}, "notes": ["The crystal is taken as perfectly ordered, and any mixing of its elements on one kind of site, as in a solid solution, would usually lower the conductivity, and greatly if their masses differ widely.", "The conductivity is a mean over directions, for the perfect lattice as it is at 0 K, whether or not that survives to this temperature.", "The force constants were fitted to the forces in 36 randomly displaced supercells, with Born charges found by perturbation theory with PBEsol+U, on the crystal as relaxed in that, with a U of 3.5 eV on Fe.", "The forces are those of the ferromagnetic state that was calculated, at 0 K. Heat that the spins carry is left out, and so is their scattering of phonons. That scattering would lower the lattice's part, above all where the spins are disordered. In our test at 300 K, MnF₂, MnO and MnTe, and NiO and Fe₂O₃ with a U, came out at 0.7 to 1.4 times their measured conductivities, but Cr₂O₃ at 3.4 times.", "The strongest bonds set the cubic forces' share, which says little of a loosely held atom.", "The carriers' medians are weighted by the heat that each mode carries, and that of the free path needn't be the product of the other two. These medians follow whichever modes still carry the heat, so more scattering can raise them.", "Branches are counted from the lowest at each wavevector.", "The phonons' mesh has 125 wavevectors, and a listed mode's share of the heat is that of all its equivalent wavevectors together. The modes nearest Γ also stand for the longer waves that the mesh misses, so their shares, and those of the lowest frequencies, depend on the mesh. The four-phonon rates are sampled at random, so the lifetime and share of a mode that is scattered mostly that way can be far off.", "Tunnelling between branches is in the conductivity, and is left out of the shares of the heat and of the medians.", "An element's sites are numbered in the order in which the structure lists them.", "The heat capacity and the diffusivity too are the vibrations' alone.", "Wavevectors q are in the reciprocal axes of the conventional cell.", "The values leave out spin–orbit coupling.", "The remaining notes are on the crystal's structure and ground state.", "In our tests on oxides, the gap in r²SCAN with a U missed measured ones by 0.5 eV on average, and was about as often too wide as too narrow.", "r²SCAN+U can choose the wrong magnetic order, or give one to a crystal that really has none."], "caution": "Some of these results are doubtful; see the notes after them.", "values": {"conductivity_W_per_m_K": 4.6, "conductivity_by_axis_W_per_m_K": null, "isotopically_pure_conductivity_W_per_m_K": 4.7, "conductivity_in_100_nm_grains_W_per_m_K": 3.3, "frequency_below_which_heat_is_carried_in_100_nm_grains_cm-1": {"50%": 83, "90%": 318}, "percent_of_heat_by_the_lowest_three_branches_in_100_nm_grains": 49, "lattice_thermal_diffusivity_mm2_per_s": 1.7, "isochoric_heat_capacity_MJ_per_m3_K": 2.75, "heat_carriers": {"median_free_path_nm": 33, "median_speed_km_per_s": 3.5, "median_lifetime_ps": 10, "percent_of_heat_capacity_that_carries_half_the_heat": 0.39}, "frequency_below_which_heat_is_carried_cm-1": {"50%": 61, "90%": 244}, "percent_of_heat_by_frequency_cm-1": {"0 to 50": 31, "50 to 100": 41, "100 to 150": 7, "150 to 200": 8, "200 to 250": 3, "250 to 300": 2, "300 to 350": 2, "350 to 400": 1, "400 to 450": 0, "over 450": 5}, "percent_of_heat_by_branch": {"1": 18, "2": 27, "3": 20, "4": 1, "5": 3, "6": 3, "7 to 120": 28}, "modes_that_carry_the_most_heat": [{"branch": 3, "at": "q = (1/5, 0, 0)", "equivalent_wavevectors": 4, "frequency_cm-1": 61, "speed_km_per_s": 6.9, "lifetime_ps": 20, "percent_of_heat": 12.7}, {"branch": 2, "at": "q = (1/5, 0, 0)", "equivalent_wavevectors": 4, "frequency_cm-1": 32, "speed_km_per_s": 3.6, "lifetime_ps": 43, "percent_of_heat": 7.7}, {"branch": 1, "at": "q = (1/5, 0, 0)", "equivalent_wavevectors": 4, "frequency_cm-1": 32, "speed_km_per_s": 3.5, "lifetime_ps": 32, "percent_of_heat": 5.6}, {"branch": 3, "at": "q = (0, 0, 1/5)", "equivalent_wavevectors": 2, "frequency_cm-1": 60, "speed_km_per_s": 6.8, "lifetime_ps": 18, "percent_of_heat": 5.4}, {"branch": 2, "at": "q = (1/5, 0, 1/5)", "equivalent_wavevectors": 8, "frequency_cm-1": 46, "speed_km_per_s": 3.6, "lifetime_ps": 18, "percent_of_heat": 5.3}, {"branch": 1, "at": "q = (1/5, 0, 1/5)", "equivalent_wavevectors": 8, "frequency_cm-1": 44, "speed_km_per_s": 3.5, "lifetime_ps": 15, "percent_of_heat": 4.2}, {"branch": 1, "at": "q = (0, 0, 1/5)", "equivalent_wavevectors": 2, "frequency_cm-1": 31, "speed_km_per_s": 3.5, "lifetime_ps": 39, "percent_of_heat": 3.2}, {"branch": 2, "at": "q = (0, 0, 1/5)", "equivalent_wavevectors": 2, "frequency_cm-1": 31, "speed_km_per_s": 3.5, "lifetime_ps": 39, "percent_of_heat": 3.2}], "heat_capacity_weighted_anharmonic_linewidth_percent_of_frequency": 2.4, "cubic_forces_at_classical_thermal_displacements_percent_of_harmonic": 15, "four_phonon_percent_of_heat_carrying_phonons_scattering": 20, "tunnelling_percent_of_conductivity": 18}, "structure": {"origin_choice": 2, "cell": {"a": 7.767, "c": 7.843}, "sites": [["Ca", "4d", 0.25, 0.25, 0.2203], ["Fe", "2a", 0.75, 0.25, 0.75], ["Fe", "2b", 0.75, 0.25, 0.25], ["Sn", "8e", 0, 0, 0], ["O", "8f", 0.0635, 0.9365, 0.25], ["O", "8g", 0.25, 0.0679, 0.9602], ["O", "8g", 0.25, 0.5454, 0.5844]], "relaxed_in": "r²SCAN+U (U = 2.5 eV on Fe)", "starting_structure": "a calculated one from the Open Quantum Materials Database"}, "ground_state": {"method": "r²SCAN+U", "program": "dft", "energy_above_hull_meV_per_atom": 6, "magnetic_order": "ferromagnetic", "kind_of_order_is_decided_in_this_method": false}, "notes_on_the_results": {"notes": ["Those differ slightly, which adds to the error of any difference between the runs, and can by itself fail a check.", "The values by direction aren't settled, since the mesh of phonons is too coarse for them.", "The conductivity would be 29% higher without four-phonon scattering, and unchanged in the relaxation-time approximation.", "Our own correction for the longest sound waves, which phono3py's mesh samples poorly, gives 18% of the conductivity.", "The grains' walls are taken to scatter every phonon. The conductivity in grains includes 0.83 W/(m K) of tunnelling, which was calculated again with the walls' scattering added to the modes' widths.", "Tunnelling isn't calculated again for the mean values without four-phonon scattering and with one isotope of each element, but is held at 0.82 W/(m K).", "By the fitted force constants, the lowest optical mode at Γ is 60 cm⁻¹, moving the atoms mostly perpendicular to c, with 46% of its kinetic energy on Ca, 23% on Sn, 20% on O and 11% on Fe; and the lowest mode of the waves that double the cell, at Z, is 60 cm⁻¹, moving the atoms mostly perpendicular to c, with 45% of its kinetic energy on Ca, 36% on Sn and 18% on O (11% on O2). A mode can be low because its atoms are heavy, so these shares needn't show which atom is held most loosely.", "A separate calculation of its harmonic spectrum, by frozen waves, found no imaginary mode at its own wavevectors.", "The remaining notes are on the crystal's structure and ground state.", "The lowest calculated mixture of competing phases rests on the fitted energy of Fe, with which that metal's compounds are usually off by 0.1 eV for each of its atoms, and seldom by over 0.3. Alloys and other metal-rich compounds of Fe are left out in r²SCAN+U, and one of them might lower the mixture.", "The magnetic order is undecided, since the lowest states are too close to rank with confidence.", "The gap depends on the order: in r²SCAN+U and on the same k-points, another state, with opposed spins and no net moment, has a gap that is 0.09 eV wider."]}, "run_times": {"this_property": ["Drawing of randomly displaced supercells: 2 s on 4 vCPUs (AMD EPYC).", "r²SCAN+U single point, 39 runs (spin-polarised): from 1.9 min (160 atoms, 4 k-points) to 26 min (200 atoms, 2×2×2 k-mesh) on 16 vCPUs, summing to 3.5 h.", "r²SCAN+U single point, with its SCF unconverged (200 atoms, 4 k-points, spin-polarised): 3.5 h on 16 vCPUs (AMD EPYC).", "r²SCAN+U single point (200 atoms, 4 k-points, spin-polarised): 3.9 h on 32 vCPUs (Intel Xeon).", "PBEsol+U single point, 2 runs (40 atoms, 3×3×3 k-mesh, spin-polarised): 27 to 30 s each on 4 vCPUs (AMD EPYC).", "PBEsol+U single point, 2 runs (40 atoms, spin-polarised): 21 s (5×5×5 k-mesh) and 24 s (128 k-points) on 16 vCPUs (AMD EPYC).", "PBEsol+U search for the lowest filling of the orbitals (40 atoms, 8 k-points, spin-polarised, light settings): 17 min on 4 vCPUs (AMD EPYC).", "PBEsol+U relaxation (40 atoms, 36 k-points, spin-polarised, 5 steps): 19 s on 16 vCPUs (AMD EPYC).", "PBEsol+U single point with band energies, 2 runs (40 atoms, 5×5×5 k-mesh, spin-polarised): 26 s (bands at 3 k-points) and 39 s (bands at 54 k-points) on 16 vCPUs (AMD EPYC).", "PBEsol+U DFPT permittivity and Born charges with their ground state (40 atoms, 48 k-points, 4×4×4 k-mesh for the field's response in a reduced basis, spin-polarised): 7.3 min on 32 vCPUs (AMD EPYC).", "phono3py and FourPhonon, phonon Boltzmann transport with three-phonon scattering and randomly sampled four-phonon processes, after a fit of force constants to given forces (40 atoms, 125 three-phonon q-points): 4.3 min on 16 vCPUs (AMD EPYC).", "Together these used 243 vCPU-hours."]}}